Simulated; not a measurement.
{"formula": "MnPtZn4", "space_group": "Cmmm", "property": "Bader charges", "method": {"name": "r²SCAN, with Bader's analysis of the density", "program": "our DFT code", "known_error": "In our tests on over 100 crystals, our DFT code's and VASP's mean charges of an element differed by 0.01 e in the median, and by about 0.3 e at most, in perchlorates, where our DFT code's match a calculation with all the electrons."}, "notes": ["A Bader charge is not an oxidation state: in a salt it's usually smaller, and in an alloy it also counts how the atoms share the space.", "Our own script averages the atoms' charges, and gives any maximum of the density on a bond between two like atoms of a non-metal or metalloid to those atoms.", "Electrons between the atoms, as in an electride, count as an atom's unless the density has a maximum there.", "The values leave out spin–orbit coupling.", "The remaining notes are on the crystal's structure and ground state.", "r²SCAN can give a metal moments that are too large, or that the real one lacks, and can choose the wrong order."], "caution": "The crystal's structure or ground state is in some doubt; see the notes after the results.", "structure": {"cell": {"a": 3.888, "b": 11.484, "c": 3.817}, "sites": [["Mn", "2a", 0, 0, 0], ["Pt", "2c", 0.5, 0, 0.5], ["Zn", "4i", 0, 0.3315, 0], ["Zn", "4j", 0, 0.1633, 0.5]], "relaxed_in": "r²SCAN", "starting_structure": "a calculated one from the Alexandria database"}, "values": {"mean_charges_e": {"Mn": 0.79, "Pt": -1.24, "Zn": 0.11}, "mean_basin_volumes_Å3": {"Mn": 11.2, "Pt": 20.8, "Zn": 13.3}}, "ground_state": {"method": "r²SCAN", "program": "our DFT code", "energy_above_hull_meV_per_atom": 45, "magnetic_order": "antiferromagnetic"}, "notes_on_the_results": {"notes": ["The remaining notes are on the crystal's structure and ground state.", "In its magnetic order, a distortion strains the crystal by up to 0.3%, which is averaged out in the structure that is given."]}, "run_times": {"this_property": ["Our DFT code, r²SCAN single point with Bader charges (12 atoms, 640 k-points, spin-polarised): 32 s on 16 vCPUs (AMD EPYC)."]}}